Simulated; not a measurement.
{"film": "amorphous In–Ga–Zn oxide (In:Ga:Zn = 5:1:6)", "defect": "two H in an oxygen vacancy", "method": "Plane-wave PAW DFT in VASP 6.6.1, with the potentials In_d, Ga_d_GW, Zn, O and H, at 450 eV, in a periodic amorphous cell of about 72 metal atoms, made self-consistent at the one k-point (¼, ¼, ¼). Each run begins with a rough one in PBEsol, which in a charged cell gives a BRMIX warning, as it starts from neutral atoms. Every run is a single point at a structure that r²SCAN relaxed in our DFT code, in a cell that a learned potential had quenched. A defect's structure is a minimum from a search about one site. It needn't be the lowest there, nor its charge the stable one. The cell has one defect for about 100 O, and a uniform background cancels any charge. Its O are matched to the perfect film's by the least movement, which also names any vacant site, and a distance from the defect is from the nearest of that site and its H. r²SCAN and LAK are meta-GGAs, and HSE06 is a screened hybrid. A quadrupole coupling, as NMR sees it, is C_Q = eQV_zz/h, where V_zz is the largest principal value in size of the electric field gradient at the nucleus, with the atoms at rest and no spin. η is that tensor's asymmetry, from 0 to 1, and near 1 the sign of C_Q means little. Q is 2.85783 for ²H, −25.58 for ¹⁷O, 772 for ¹¹⁵In, 107 for ⁷¹Ga and 122 for ⁶⁷Zn, in mb (Pyykkö, Mol. Phys. 116, 1328, 2018), the last good to 8%. The cores are frozen, so their polarisation is left out. The atoms described are any H, any hydroxyl's O, the nearest metal to any H on metal and, where electrons are trapped, the nearby metal or pair of metals whose spheres gain most s electrons in r²SCAN. Beside an H, those must also match the metals that hold the electrons in our DFT code. If that leaves no O or no metal, the most changed one is added, which is that within 4 Å whose 1s level the defect moves most, up or down. In, Ga and Zn count as bonded to O within 2.65, 2.35 and 2.5 Å, and to H within 2.45, 2.2 and 2.25, and H to O within 1.3.", "film's_making": "The film is modelled by 7 cubic, periodic and stoichiometric cells of 162 atoms, with no surface and no hydrogen of their own. A learned potential cooled each from a melt, at 10 K/ps from 1,900 to 700 K, at no pressure. 1 more of this film's cells was dropped for beginning to crystallise. r²SCAN relaxed the cells to zero pressure, though a cube keeps a shear stress of about 1 GPa, and aged them: it put a vacancy (neutral, and +2) or a proton at each O, or a hydride beside each metal atom, relaxed, undid that and relaxed again, and kept any form that was over 0.04 eV lower with no O–O or metal–metal bond. A wider search can still find lower ones. A sputtered or ALD film isn't made so, and its structure may differ.", "known_errors": "Against PySCF's r²SCAN with all electrons in 11 small molecules, the gradients at In, Ga and Zn were on average 10 to 12% too small with the usual potentials, and 2 to 4% with semicore ones, which free the next s and p shells. With either they were about 4% too small at O, and 3% too large at H. In four cells of amorphous InGaZnO₄, semicore potentials raised In's by 10%, Ga's by 9% and Zn's by 4%. No value here is corrected for that. In five defects' cells with the usual potentials, a cutoff of 600 eV or four k-points moved an element's in r²SCAN by under 1% on average. No larger cell was tried, and no second code has repeated a film.", "lab_check": "Against seven measured couplings of Zn, Ga and O in crystalline oxides and hydroxides, r²SCAN's median miss was 20%, which misses our bar of 15%, LAK's 20% and HSE06's 18%. r²SCAN's were 20 to 26% too small at three Ga, 43% at the one Zn, and up to 17% too large at three O. With semicore potentials, which we tried afterwards, its median miss was 18%. We found none at In or H, or in a film.", "series": "Quadrupole couplings: pairs of H in oxygen vacancies in amorphous In–Ga–Zn oxide (In:Ga:Zn = 5:1:6)", "cell": {"name": "cell 2, site 145", "atoms_with_no_defect": "In30 Ga6 Zn36 O90", "side_Å": 12.76, "film's_density_g/cm³": 6.14}, "charge": "0", "hydrogen_is": "two H on metals", "metals_about_the_vacant_site_in_the_perfect_film": "In3", "atoms_within_4_Å_of_the_defect_or_described_below,_by_their_numbers_in_this_cell,_xyz_in_Å": "the vacant site: -1.25 1.27 -0.13; H 161: 0.00 0.00 0.00; H 162: -2.02 1.43 0.05; In 3: -1.36 1.95 1.73; In 8: 0.62 0.51 -1.84; In 21: -0.68 -1.57 1.08; In 2: -3.08 0.19 -1.24; In 23: -2.01 3.38 -1.28; Zn 39: 1.93 0.95 1.12; O 85: 1.35 -1.20 1.84; O 141: -1.36 -0.01 -2.40; O 102: -1.63 3.94 0.68; O 118: -3.48 2.18 -2.04; O 103: -0.10 2.72 -2.10; O 149: 2.48 0.97 -0.79; O 151: 1.45 -1.52 -1.84; O 79: 0.68 2.39 1.60; O 115: -2.66 -1.36 0.22; O 122: -3.39 1.93 2.55; O 78: -4.78 0.53 0.07; O 119: -1.18 -0.07 2.68; Zn 44: -4.87 2.06 1.24; O 140: -0.64 -3.18 -0.29; Ga 31: 0.39 -3.01 -1.74; Zn 45: 3.34 -0.84 -1.04; Zn 41: -4.47 -1.22 0.97; O 156: -5.05 3.79 0.43; In 15: 0.69 -0.69 3.81; In 17: 0.32 4.50 1.57; In 7: -3.12 -0.04 3.58", "about_this_form": ["The film doesn't go back once this defect is undone, so its changes include a lasting rearrangement."], "nuclei": [{"nucleus": "²H of atom 161", "is": "an H on metal", "neighbours_(and_how_many_O_each_metal_has)": "In at 2.01 Å (5 O), In at 2.02 Å (5 O); nearest O at 2.58 and 2.76 Å", "C_Q_MHz": {"r²SCAN": 0.04, "LAK": 0.042, "HSE06": 0.042}, "η": {"r²SCAN": 0.2, "LAK": 0.2, "HSE06": 0.21}}, {"nucleus": "²H of atom 162", "is": "an H on metal", "neighbours_(and_how_many_O_each_metal_has)": "In at 1.87 Å (5 O), In at 2.08 Å (5 O), In at 2.36 Å (5 O); nearest O at 2.61 and 2.65 Å", "C_Q_MHz": {"r²SCAN": 0.053, "LAK": 0.055, "HSE06": 0.055}, "η": {"r²SCAN": 0.34, "LAK": 0.34, "HSE06": 0.34}}, {"nucleus": "¹⁷O of atom 85", "is": "the most changed O within 4 Å", "neighbours_(and_how_many_O_each_metal_has)": "In at 2.14 Å (5 O), In at 2.14 Å (5 O), In at 2.20 Å (5 O), Zn at 2.33 Å (4 O)", "from_the_defect_Å": 2.58, "in_the_perfect_film": "In at 2.14 Å (5 O), In at 2.16 Å (5 O), In at 2.22 Å (5 O), Zn at 2.25 Å (4 O)", "moved_from_there_Å": 0.35, "in_the_perfect_film_in_r²SCAN": {"C_Q_MHz": -1.68, "η": 0.93}, "C_Q_MHz": {"r²SCAN": -2.28, "LAK": -2.12, "HSE06": -2.47}, "η": {"r²SCAN": 0.28, "LAK": 0.35, "HSE06": 0.18}}, {"nucleus": "¹¹⁵In of atom 8", "is": "the nearest metal to an H on metal", "neighbours": "O at 2.13, 2.18, 2.19, 2.21 and 2.34 Å; H at 2.01 Å; nearest metal Zn at 3.12 Å", "from_the_defect_Å": 2.01, "in_the_perfect_film": "O at 2.10, 2.18, 2.19, 2.21 and 2.25 Å; nearest metal Zn at 3.13 Å", "moved_from_there_Å": 0.22, "in_the_perfect_film_in_r²SCAN": {"C_Q_MHz": -217, "η": 0.96}, "C_Q_MHz": {"r²SCAN": -145, "LAK": -143, "HSE06": -156}, "η": {"r²SCAN": 0.59, "LAK": 0.59, "HSE06": 0.58}}, {"nucleus": "¹¹⁵In of atom 3", "is": "the nearest metal to an H on metal", "neighbours": "O at 2.09, 2.18, 2.24, 2.26 and 2.33 Å; H at 1.87 Å; nearest metal In at 3.06 Å", "from_the_defect_Å": 1.87, "in_the_perfect_film": "O at 2.14, 2.14, 2.21, 2.21, 2.23 and 2.30 Å; nearest metal In at 3.08 Å", "moved_from_there_Å": 0.2, "in_the_perfect_film_in_r²SCAN": {"C_Q_MHz": 95, "η": 0.88}, "C_Q_MHz": {"r²SCAN": -176, "LAK": -174, "HSE06": -188}, "η": {"r²SCAN": 0.66, "LAK": 0.66, "HSE06": 0.63}}], "other_atoms_within_4_Å": {"columns": "the atom (and its neighbours), its distance from the defect in Å, C_Q in MHz in the perfect film in r²SCAN, the same here in r²SCAN, LAK and HSE06, and η here in r²SCAN", "rows": ["In 21 (5 O and 1 H, was 5 O) 2.02 -147 -110 -108 -118 0.40", "In 2 (5 O and 1 H, was 6 O) 2.08 221 245 243 261 0.69", "In 23 (5 O and 1 H, was 5 O) 2.36 210 -262 -259 -274 0.52", "Zn 39 (4 O) 2.42 26.2 23.5 24.1 23.8 0.27", "O 141 (In2Zn) 2.61 4.10 5.06 4.66 5.30 0.72", "O 102 (In4) 2.61 1.82 2.73 2.48 2.95 0.45", "O 118 (In2Ga) 2.65 4.65 4.93 4.60 5.16 0.26", "O 103 (In2GaZn) 2.70 2.86 -2.74 -2.61 -2.86 0.56", "O 149 (InZn3) 2.78 1.40 -1.97 -1.93 -1.97 0.62", "O 151 (InGaZn2) 2.79 -2.88 -2.92 -2.79 -3.03 0.11", "O 79 (In2Zn) 2.82 4.72 5.17 4.75 5.49 0.37", "O 115 (In2Zn2) 2.87 -1.47 -1.25 -1.14 -1.41 0.82", "O 122 (In2GaZn) 2.90 -1.28 -1.53 -1.54 -1.53 0.96", "O 78 (In2Zn2) 2.91 -1.31 1.22 1.15 1.27 0.89", "O 119 (In4) 2.93 1.36 1.77 1.68 1.89 0.93", "Zn 44 (4 O) 3.16 -12.2 -11.0 -11.0 -11.5 0.49", "O 140 (InGaZn) 3.25 3.19 3.12 2.91 3.27 0.58", "Ga 31 (4 O) 3.50 19.1 18.2 18.3 19.0 0.85", "Zn 45 (5 O, was 4 O) 3.60 21.6 14.3 14.7 14.5 0.73", "Zn 41 (4 O) 3.73 17.2 16.0 16.3 16.5 0.73", "O 156 (InZn2) 3.86 -3.19 -3.03 -2.88 -3.21 0.81", "In 15 (5 O) 3.93 126 -83 -82 -86 0.79", "In 17 (5 O) 3.98 173 130 129 139 0.28", "In 7 (5 O) 3.98 -173 -172 -169 -184 0.44"]}, "run_times": ["r²SCAN ground state, with core levels and field gradients, in VASP, 2 runs (162 to 163 atoms): 480 to 599 s each on 16 vCPUs (AMD EPYC, Intel Xeon).", "LAK ground state, with core levels and field gradients, in VASP (163 atoms): 714 s on 16 vCPUs (AMD EPYC).", "HSE06 ground state, with core levels and field gradients, in VASP (163 atoms): 2,158 s on 16 vCPUs (AMD EPYC)."]}